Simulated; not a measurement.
{"formula": "ZrTiSbAs", "space_group": "P-6m2", "property": "Mössbauer parameters", "of": {"nucleus": "121Sb"}, "method": {"name": "r²SCAN", "program": "dft", "known_error": "In our tests its isomer shifts missed 16 measured ones by 0.5 mm/s on average, and its quadrupole couplings missed 83 measured ones of various elements, three of them Sb's, by 10% in the median."}, "notes": ["The parameters are for atoms at rest. Velocities are for the γ ray of 37.13 keV. The coupling is eQVzz, for the ground level's tabulated quadrupole moment Q of −543 mb (Stone, IAEA, INDC(NDS)-0833, 2021). A site's number counts its element's sites in the structure's order.", "The isomer shift is against InSb, from the density at the nucleus by a straight line that is fitted to the measured shifts of 16 sites. In our tests that line put InSb itself at +0.47 mm/s, and not at zero. How well it ranks similar crystals hasn't been tested.", "Spin–orbit coupling is left out, which can move the gradients at and beside Sb. In our tests it moved some heavy elements' by next to nothing, and Bi's in Bi₂Se₃ by over half."], "structure": {"cell": {"a": 3.844, "c": 12.968}, "sites": [["Zr", "2g", 0, 0, 0.3507], ["Ti", "2h", "1/3", "2/3", 0.1367], ["Sb", "1a", 0, 0, 0], ["Sb", "1d", "1/3", "2/3", 0.5], ["As", "2i", "2/3", "1/3", 0.2344]], "relaxed_in": "r²SCAN", "starting_structure": "a calculated one from the Open Quantum Materials Database"}, "values": {"sites": {"Sb1": {"isomer_shift_mm_per_s": 1.05, "quadrupole_coupling_mm_per_s": 2.32, "Vzz_1e21_V_per_m2": -5.29, "asymmetry": 0, "Vzz_axis": "along c"}, "Sb2": {"isomer_shift_mm_per_s": 1.41, "quadrupole_coupling_mm_per_s": 1.76, "Vzz_1e21_V_per_m2": -4.01, "asymmetry": 0, "Vzz_axis": "along c"}}, "mean_isomer_shift_mm_per_s": 1.23}, "ground_state": {"method": "r²SCAN", "program": "dft", "energy_above_hull_meV_per_atom": 7, "magnetic_order": "none"}, "notes_on_the_results": {"notes": ["By Löwdin's projections, Sb1's valence shell holds 1.62 s and 3.77 p electrons, of which the p orbital along the axis of Vzz holds 1.30 electrons, and the two across it 1.24 each on average; Sb2's valence shell holds 1.54 s and 3.74 p electrons, of which the p orbital along the axis of Vzz holds 1.29 electrons, and the two across it 1.23 each on average. These counts move charge from anions to cations, so they compare only between sites with like neighbours, and to about 0.03 electron. In our tests an imbalance of under 0.2 electron followed the gradient poorly. In a few test crystals an s electron was worth about −19 mm/s of shift, and a p electron +1."]}, "run_times": {"this_property": ["r²SCAN single point with electric field gradients (8 atoms, 3,087 k-points): 18 s on 16 vCPUs (AMD EPYC).", "r²SCAN single point with electric field gradients (8 atoms, 1,445 k-points): 36 s on 4 vCPUs (AMD EPYC).", "r²SCAN single point (8 atoms, 676 k-points): 33 s on 4 vCPUs (AMD EPYC).", "Together these used 9.4 vCPU-minutes."]}}